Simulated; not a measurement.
{"formula": "Y3Pt3Si2", "space_group": "Pnma", "property": "Bader charges", "method": {"name": "r²SCAN, with Bader's analysis of the density", "program": "our DFT code", "known_error": "In our tests on over 100 crystals, our DFT code's and VASP's mean charges of an element differed by 0.01 e in the median, and by about 0.3 e at most, in perchlorates, where our DFT code's match a calculation with all the electrons."}, "notes": ["Sites are numbered by element in the order of the structure's list, and are given only where an element's atoms differ by 0.05 e or more.", "A Bader charge is not an oxidation state: in a salt it's usually smaller, and in an alloy it also counts how the atoms share the space.", "Our own script averages the atoms' charges, and gives any maximum of the density on a bond between two like atoms of a non-metal or metalloid to those atoms.", "Electrons between the atoms, as in an electride, count as an atom's unless the density has a maximum there.", "The values leave out spin–orbit coupling."], "structure": {"cell": {"a": 7.624, "b": 14.852, "c": 5.59}, "sites": [["Y", "4c", 0.1719, 0.25, 0.1008], ["Y", "8d", 0.0323, 0.109, 0.6347], ["Pt", "4c", 0.3169, 0.25, 0.5849], ["Pt", "8d", 0.169, 0.0388, 0.0988], ["Si", "8d", 0.1243, 0.6036, 0.8663]], "relaxed_in": "r²SCAN", "starting_structure": "a calculated one from the Alexandria database"}, "values": {"mean_charges_e": {"Y": 1.75, "Pt": -1.97, "Si": 0.33}, "charges_of_unlike_sites_e": {"Y1": 1.71, "Y2": 1.77, "Pt1": -2.27, "Pt2": -1.81}, "mean_basin_volumes_Å3": {"Y": 15.3, "Pt": 27.5, "Si": 15.0}}, "ground_state": {"method": "r²SCAN", "program": "our DFT code", "energy_above_hull_meV_per_atom": 29, "magnetic_order": "none"}, "run_times": {"this_property": ["Our DFT code, r²SCAN single point with Bader charges (32 atoms, 140 k-points): 74 s on 16 vCPUs (Intel Xeon)."]}}